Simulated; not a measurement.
{"formula": "BiCmS3", "space_group": "Pnma", "property": "electric field gradients and quadrupole couplings", "method": {"name": "r²SCAN", "program": "dft", "known_error": "In our tests on 74 crystals, none a known magnet or with a U, 83 quadrupole couplings lay typically 10% from the measured ones, but small ones can be far off, and in four salts with nearly degenerate d orbitals Fe's Mössbauer splittings were mostly 1.6 to 3 times too large."}, "notes": ["The gradients are for atoms at rest. Vzz is the tensor's principal value of largest size. A coupling is the size of eQVzz/h, for the isotope's tabulated quadrupole moment Q (Stone, IAEA, INDC(NDS)-0833, 2021, and for Bi arXiv:2503.19488). A site's number counts its element's sites in the structure's order. The gradients are calculated with harder PAW data than usual, which can change the gradients at elements other than Bi by about a tenth.", "Spin–orbit coupling is left out, which can move the gradients at and beside Bi and Cm. In our tests it moved some heavy elements' by next to nothing, and Bi's in Bi₂Se₃ by over half.", "The gradients are those of the magnetic state, whose order, uneven filling of the orbitals or slight distortion can give a site a gradient or an asymmetry that the structure's symmetry forbids. Where it makes a site's atoms differ, the largest is given. An NQR line leaves out the hyperfine field of that order, which would split it.", "The remaining notes are on the crystal's structure and ground state.", "Nearly all the compounds of Cm from which the hull is built are copies of like elements' compounds, so a missing competing phase is likelier than usual.", "Without spin–orbit coupling, the gap in r²SCAN of a compound of Pb, Bi or Po can be far wider than the real one, as it is in PbTe and Bi₂Te₃.", "With spin–orbit coupling a gap in r²SCAN is usually too narrow, so it needn't be nearer the real one than the gap without.", "r²SCAN can choose the wrong magnetic order, or give one to a crystal that really has none."], "caution": "The crystal's structure or ground state is in some doubt; see the notes after the results.", "values": {"sites": {"Bi": {"Vzz_1e21_V_per_m2": -20.6, "asymmetry": 0.19, "Vzz_axis": "at 28° to its shortest bond (to S)", "isotope": "209Bi", "quadrupole_coupling_size_MHz": 211, "highest_NQR_line_MHz": 35.0}, "Cm": {"Vzz_1e21_V_per_m2": null}, "S1": {"Vzz_1e21_V_per_m2": -2.18, "asymmetry": 0.14, "isotope": "33S", "quadrupole_coupling_size_MHz": 3.65, "highest_NQR_line_MHz": 1.83}, "S2": {"Vzz_1e21_V_per_m2": -7.61, "asymmetry": 0.7, "isotope": "33S", "quadrupole_coupling_size_MHz": 12.8, "highest_NQR_line_MHz": 6.88}, "S3": {"Vzz_1e21_V_per_m2": 5.98, "asymmetry": 0.3, "isotope": "33S", "quadrupole_coupling_size_MHz": 10.0, "highest_NQR_line_MHz": 5.09}}}, "structure": {"cell": {"a": 11.009, "b": 4.05, "c": 10.912}, "sites": [["Bi", "4c", 0.1711, 0.25, 0.0338], ["Cm", "4c", 0.0099, 0.25, 0.6719], ["S", "4c", 0.1141, 0.25, 0.4381], ["S", "4c", 0.2773, 0.25, 0.6941], ["S", "4c", 0.4529, 0.25, 0.365]], "relaxed_in": "r²SCAN", "starting_structure": "a guess, made by putting other elements into another crystal's structure, with its cell estimated from like compounds, by learned potentials and a fit to DFT's volumes"}, "ground_state": {"method": "r²SCAN", "program": "dft", "energy_above_hull_meV_per_atom": 8, "magnetic_order": "antiferromagnetic"}, "notes_on_the_results": {"notes": ["In 10²¹ V/m², Vzz comes out as −9.86 (asymmetry 0.38) at Cm. That isn't given as a value, since the f shell may be partly filled, and this calculation can't be relied on for which of its orbitals are filled.", "By Löwdin's projections, Bi's p orbital along the axis of Vzz holds 0.74 electrons, and the two across it 0.69 each on average. These counts move charge from anions to cations, so they compare only between sites with like neighbours, and to about 0.03 electron. In our tests an imbalance of under 0.2 electron followed the gradient poorly.", "The remaining notes are on the crystal's structure and ground state.", "The ground state's band edges weren't searched for again with spin–orbit coupling, so its gap with that may be too wide."]}, "run_times": {"this_property": ["r²SCAN single point with electric field gradients (40 atoms, 48 k-points, spin-polarised, 800 eV cutoff): 4.3 min on 16 vCPUs (AMD EPYC).", "r²SCAN single point (40 atoms, 48 k-points, spin-polarised): 3.1 min on 16 vCPUs (Intel Xeon).", "Together these used 2.0 vCPU-hours."]}}